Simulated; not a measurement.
{"step": "SiH2I* → SiHI* + H*", "face": "MnP-type RhSi(011)", "about": "Part of a network of reactions for the thermal atomic layer deposition of RhSi on itself. The slab was cut from the crystal at rev-vdW-DF2's lattice (a = 5.570, b = 3.107, c = 6.393 Å), and is 7.0 Å thick, with its lowest 50% of atoms held and Si outermost. In rev-vdW-DF2 it had the lowest surface energy of 38 endings of 9 low-index faces that aren't polar, each in its smallest cell, at chemical potentials midway between those of the film's equilibria with its two neighbouring solids. In rev-vdW-DF2's tests of this slab with Cl, CO and an adatom, a finer k-mesh than the energies' moved an energy of adsorption by up to 0.02 eV (1.2%), and more held layers by 0.05 eV (3.8%), where the percentages are of those energies' mean size. The film is taken to be this form of the crystal, though it may grow in another, or be amorphous.", "method": "Plane-wave PAW DFT in our DFT code. rev-vdW-DF2 made the structures and vibrations, from starts that learned potentials proposed, and r²SCAN+rVV10, optB88-vdW and RPBE are single points on those structures. optB88-vdW is close kin to rev-vdW-DF2, so their agreement shows little, and RPBE has no dispersion, so it binds large fragments too weakly. A star marks what is adsorbed. Each fragment is alone in its cell on a clean face, where a film that grows is crowded and rough. Energies are electronic, with no zero-point energy unless they say so. The slab is Rh48Si48, with its lowest 48 atoms held, in a cell of 1.58 nm² by 22.5 Å, with a dipole correction. Its k-mesh is 2×2 shifted for structures and 2×2 shifted for energies, which are extrapolated from a Gaussian smearing of 0.2 eV. Each energy had a search for lower electronic states. rev-vdW-DF2's also tested for a magnet, and the other methods have spin only where it found one. Wavenumbers are with the slab held still, so by the reduced mass the stretch of a bond to one of its atoms is too low, by up to about half where that atom is much the lighter. Reactants and products are each at their lowest found, and apart, from runs that aren't among those timed here. Atoms count as bonded within 1.22 times the sum of their covalent radii plus 0.1 Å, and hollows of different stacking aren't told apart.", "search": "The learned potential PET-MAD began 18 scans and 40 guesses with the bonds half made, and refined the lowest, which it also tried at 24 other places. Another learned potential climbed from 32 copies of the lowest tops. DFT tried 2 of the lowest paths, and a lower one may exist. Moves between sites and conformers are taken to be faster than the step. One calculator jumped between all these structures, which is the likely cause of any warning on its trajectory's energy.", "known_errors": ["Against 15 barriers of small molecules on Ru, Rh, Ir and NiAl, derived from measurements (three are those of functionals that match molecular beams, one of them RPBE), the mean absolute error was 0.41 eV (46% of the mean size) in rev-vdW-DF2, 0.50 (55%) in r²SCAN+rVV10, 0.35 (39%) in optB88-vdW and 0.16 (18%) in RPBE. On average rev-vdW-DF2 put the 7 from the gas 0.56 eV (77%) too low, the 5 splittings on the surface 0.29 eV (31%) too low and the 3 recombinations 0.28 eV (22%) too high. In rev-vdW-DF2, 29 differences between them of over 0.2 eV (0.87 on average) were 58% off, and 86% had the right sign. So rev-vdW-DF2 missed our pass mark (0.2 eV and 25%, with differences under 50% off and 85% right in sign). RPBE met it. Trends between faces are barely tested. No measured case had a halogen, a precursor or a large ligand, or was on Mo or a silicide.", "A random 162 steps were searched again on PET-MAD alone, about three times as hard and from another seed. In rev-vdW-DF2 its top was over 0.1 eV lower (about 14% of a typical barrier) in 24, and that much higher in 11. Only 10 of the lower ones were converged saddles that lead to the products, and those were at most 0.5 eV lower.", "As a test of the program alone, VASP made r²SCAN+rVV10 single points on the same structures for 1099 steps of smaller fragments without spin. Its barriers differed from our DFT code's by a mean 0.004 eV (0.6% of their mean size), and by at most 0.03."], "outcome": "The top is a saddle that was converged on DFT's forces, with a negative curvature along its mode. DFT relaxations from its two sides gave the structures before and after it. Those could stop at 0.05 eV/Å, so either may be a shelf and no true minimum.", "top_above_the_reactants_eV": {"rev-vdW-DF2": 0.39, "r²SCAN+rVV10": 0.44, "optB88-vdW": 0.42, "RPBE": 0.4, "range": "0.05 eV, 12% of their mean size (0.05 eV without RPBE)"}, "reaction_energy_eV": {"rev-vdW-DF2": -0.07, "r²SCAN+rVV10": -0.07, "optB88-vdW": -0.11, "RPBE": -0.09, "range": "0.04 eV, of values near zero (0.04 eV without RPBE)", "signs": "agree"}, "rates": {"about": "By transition-state theory, at kT/h over the highest in free energy of the top and the two sides, with no tunnelling, diffusion or count of equivalent paths. Where two fragments meet, a constant is per site, and is to be multiplied by both coverages. The adsorbate's atoms vibrate harmonically on a rigid slab, with imaginary modes and those under 50 cm⁻¹ raised to that, which understates the entropy of what is loosely bound.", "°C": [200, 300, 400], "forward": {"rev-vdW-DF2_zero_point_change_to_the_top_eV": -0.07, "rev-vdW-DF2_prefactor_over_the_top_at_300_°C_per_s": "1.3e+13", "log10_rate_constant_per_s": {"rev-vdW-DF2": [9.7, 10.4, 10.9], "r²SCAN+rVV10": [9.1, 9.9, 10.4], "optB88-vdW": [9.4, 10.1, 10.6], "RPBE": [9.6, 10.3, 10.8], "range": [0.6, 0.5, 0.5], "range_without_RPBE": [0.6, 0.5, 0.5]}}, "backward": {"rev-vdW-DF2_zero_point_change_to_the_top_eV": -0.07, "rev-vdW-DF2_prefactor_over_the_top_at_300_°C_per_s": "1.0e+13", "log10_rate_constant_per_s": {"rev-vdW-DF2": [8.8, 9.6, 10.2], "r²SCAN+rVV10": [8.2, 9.1, 9.7], "optB88-vdW": [8.1, 9.0, 9.7], "RPBE": [8.5, 9.3, 9.9], "range": [0.7, 0.6, 0.5], "range_without_RPBE": [0.7, 0.6, 0.5]}}}, "in_rev-vdW-DF2": {"apart": {"SiH2I*": "Si to 2 Rh; H to 1 Rh; I to 1 Si", "H*": "H to 1 Si", "SiHI*": "Si to 2 Rh; I to 1 Si"}, "along_the_path": {"before": {"eV_against_the_top_on_the_structures_mesh": -0.39, "parting_Si1–H2_Å": 1.61, "bonded": "Si to 2 Rh; H to 1 Rh; I to 1 Si"}, "top": {"eV_against_the_top_on_the_structures_mesh": 0.0, "parting_Si1–H2_Å": 2.39, "bonded": "Si to 2 Rh; H to 1 Rh; I to 1 Si"}, "after": {"eV_against_the_top_on_the_structures_mesh": -0.05, "parting_Si1–H2_Å": 2.69, "bonded": "Si to 2 Rh; H to 2 Rh; I to 1 Si"}}, "at_the_top": {"bonds_to_the_slab_Å": {"Si1–Rh(s)": [2.31, 2.34], "H2–Rh(s)": [1.68], "I4–Si(s)": [2.83]}, "own_bonds_Å": {"Si1–H3": 1.5, "Si1–I4": 2.63}, "bader_charge_e": 0.34, "bader_charges_e": {"Si1": 1.48, "H2": -0.12, "H3": -0.62, "I4": -0.39}, "work_function_eV": {"clean": 4.84, "with_it": 4.66}, "d_band_centre_of_the_bonded_atoms_when_clean_eV": -2.06, "largest_move_of_a_slab_atom_Å": 0.26, "wavenumbers_cm-1": "446i 33 46 86 219 260 356 361 516 672 1564 2108", "structure_Å": "Si1 0.00 0.00 1.31; H2 -2.24 -0.69 0.84; H3 0.48 0.94 2.37; I4 -0.01 -2.19 2.76; Rh(s) 0.97 -0.53 -0.72; Rh(s) -1.65 0.42 -0.29; Si(s) 0.73 -2.84 0.10"}}, "run_times": ["a search for a fragment's poses with the learned potential PET-MAD (100 atoms): 151 s on 16 vCPUs (Intel Xeon).", "a search for a step's saddles with the learned potential PET-MAD (100 atoms): 1,213 s on 16 vCPUs (AMD EPYC).", "rev-vdW-DF2 search for a saddle and its ends in our DFT code, with the learned potential PET-MAD choosing the steps (100 atoms): 754 s on 16 vCPUs (Intel Xeon).", "rev-vdW-DF2 relaxation of a slab in our DFT code (96 atoms): 34 s on 16 vCPUs (AMD EPYC).", "rev-vdW-DF2 single point on a slab in our DFT code, with a search for lower electronic states, 3 runs (96 to 100 atoms): 20 to 285 s each on 16 vCPUs (AMD EPYC).", "r²SCAN+rVV10 single point on a slab in our DFT code, with a search for lower electronic states, 2 runs (96 to 100 atoms): 98 to 117 s each on 16 vCPUs (AMD EPYC).", "optB88-vdW single point on a slab in our DFT code, with a search for lower electronic states, 2 runs (96 to 100 atoms): 34 to 47 s each on 16 vCPUs (AMD EPYC).", "RPBE single point on a slab in our DFT code, with a search for lower electronic states, 2 runs (96 to 100 atoms): 19 to 102 s each on 16 vCPUs (AMD EPYC, Intel Xeon).", "searches for saddles and their ends with a learned potential, and not DFT (100 atoms): 9 s on one shared H100.", "rev-vdW-DF2 force constants of an adsorbate by finite differences in our DFT code (100 atoms): 390 s on 16 vCPUs (AMD EPYC)."]}